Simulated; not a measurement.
{"series": "the step H in the O vacancy → the vacancy + H on a nearby anion, in a cell of charge +1, at the O vacancy of amorphous Al₂SiO₅ in a stack of Al₂SiO₅ on GaN(0001), by its depth at interface 1, the Ga face, (0001), of GaN under Al₂SiO₅", "what_changes": "its depth, and with it the local bonds and strain, which differ from site to site", "about": "These values are gathered from the members' own records, and the series may have further members that aren't given here. A pair of members is compared in the methods that have both. The methods disagree on it if two put it in opposite orders, each by more than any stated margin, and it's otherwise too close to tell if one is within that margin. Signs are counted likewise. A percentage is null where the mean size is within the margin. Agreement between methods doesn't show that they're right.", "quantities": [{"quantity": "the barrier from the start, in eV", "methods_and_checks": ["Plane-wave PAW DFT, with waves that fade out about a cutoff of 510 eV and end at 561, the one k-point (¼, ¼, ¼) and 0.01 eV of Gaussian smearing. A learned potential proposed each route, and r²SCAN and HSE06 each relaxed its ends and its elastic band, unless a member's note says otherwise. The other hybrids are single points on HSE06's path, and the other functionals on r²SCAN's. Each member has its own lowest route, so the partner atoms can differ, as well as what the series changes. A route has a start and an end. Each is this route's own local minimum, with the reactants or the products side by side, and their lowest form can lie well under it. Against 10 measured activation energies of H₂'s reaction with dangling bonds and of the H's loss, with zero-point terms, HSE06 was 0.35 eV off on average (16% of their size). That missed our marks, but beat predicting no change between like cases. The others' mean misses were: HISS 0.36 eV (17%), r²SCAN 0.39 eV (18%). At the Si and Ge of a channel, its barriers counted from H₂ in the gas were on average 0.33 eV too low (21%), and its energies to free an H atom 0.48 eV too high (18%). Some of the measured barriers count from H₂ dissolved in the oxide, which could move that first error by 0.1 eV (6%) either way. Those are all in Si, SiGe, SiC or SiO₂, and no other material's, passivant's or step's energy was checked."], "members": [{"member": "at a depth of 0.8 Å (O160, which was bonded to two Al and one Ga)", "note": "In r²SCAN another route's end, with the products placed otherwise, lies 0.17 eV under this one's, so the barrier from there is that much higher.", "HSE06": 2.59, "HISS": 2.96, "r²SCAN": 2.51}, {"member": "at a depth of 3.0 Å (O201, which was bonded to one Al and one Si)", "note": "In r²SCAN another route's end, with the products placed otherwise, lies 1.62 eV under this one's, so the barrier from there is that much higher.", "HSE06": 1.98, "HISS": 2.23, "r²SCAN": 1.99}, {"member": "at a depth of 5.0 Å (O248, which was bonded to two Al and one Si)", "note": "In r²SCAN another route's end, with the products placed otherwise, lies 0.64 eV under this one's, so the barrier from there is that much higher. The two paths differ in whether Al184–O251 changes, so some of the functionals' spread may come from that.", "HSE06": 2.39, "HISS": 2.65, "r²SCAN": 2.49}], "agreement": {"margin": 0.05, "all methods": {"on_each_member's_sign": {"agree": 3, "disagree": 0}, "on_each_pair's_order": {"agree": 2, "disagree": 0, "too_close_to_tell": 1}}, "HISS against HSE06": {"on_each_member's_sign": {"agree": 3, "disagree": 0}, "on_each_pair's_order": {"agree": 3, "disagree": 0}, "mean_difference": 0.293, "mean_absolute_difference_as_percent_of_the_mean_size": 12.6, "mean_absolute_difference_in_changes_between_members_as_percent_of_their_mean_size": 19.7}, "r²SCAN against HSE06": {"on_each_member's_sign": {"agree": 3, "disagree": 0}, "on_each_pair's_order": {"agree": 2, "disagree": 0, "too_close_to_tell": 1}, "mean_difference": 0.01, "mean_absolute_difference_as_percent_of_the_mean_size": 2.7, "mean_absolute_difference_in_changes_between_members_as_percent_of_their_mean_size": 29.5}}}, {"quantity": "the reverse barrier, in eV", "methods_and_checks": ["Plane-wave PAW DFT, with waves that fade out about a cutoff of 510 eV and end at 561, the one k-point (¼, ¼, ¼) and 0.01 eV of Gaussian smearing. A learned potential proposed each route, and r²SCAN and HSE06 each relaxed its ends and its elastic band, unless a member's note says otherwise. The other hybrids are single points on HSE06's path, and the other functionals on r²SCAN's. Each member has its own lowest route, so the partner atoms can differ, as well as what the series changes. A route has a start and an end. Each is this route's own local minimum, with the reactants or the products side by side, and their lowest form can lie well under it. Against 10 measured activation energies of H₂'s reaction with dangling bonds and of the H's loss, with zero-point terms, HSE06 was 0.35 eV off on average (16% of their size). That missed our marks, but beat predicting no change between like cases. The others' mean misses were: HISS 0.36 eV (17%), r²SCAN 0.39 eV (18%). At the Si and Ge of a channel, its barriers counted from H₂ in the gas were on average 0.33 eV too low (21%), and its energies to free an H atom 0.48 eV too high (18%). Some of the measured barriers count from H₂ dissolved in the oxide, which could move that first error by 0.1 eV (6%) either way. Those are all in Si, SiGe, SiC or SiO₂, and no other material's, passivant's or step's energy was checked."], "members": [{"member": "at a depth of 0.8 Å (O160, which was bonded to two Al and one Ga)", "note": "In r²SCAN another route's end, with the products placed otherwise, lies 0.17 eV under this one's, so the barrier from there is that much higher.", "HSE06": 1.2, "HISS": 1.35, "r²SCAN": 1.07}, {"member": "at a depth of 3.0 Å (O201, which was bonded to one Al and one Si)", "note": "In r²SCAN another route's end, with the products placed otherwise, lies 1.62 eV under this one's, so the barrier from there is that much higher.", "HSE06": 0.91, "HISS": 1.0, "r²SCAN": 0.82}, {"member": "at a depth of 5.0 Å (O248, which was bonded to two Al and one Si)", "note": "In r²SCAN another route's end, with the products placed otherwise, lies 0.64 eV under this one's, so the barrier from there is that much higher. The two paths differ in whether Al184–O251 changes, so some of the functionals' spread may come from that.", "HSE06": 0.45, "HISS": 0.59, "r²SCAN": 0.39}], "agreement": {"margin": 0.05, "all methods": {"on_each_member's_sign": {"agree": 3, "disagree": 0}, "on_each_pair's_order": {"agree": 3, "disagree": 0}}, "HISS against HSE06": {"on_each_member's_sign": {"agree": 3, "disagree": 0}, "on_each_pair's_order": {"agree": 3, "disagree": 0}, "mean_difference": 0.127, "mean_absolute_difference_as_percent_of_the_mean_size": 14.8, "mean_absolute_difference_in_changes_between_members_as_percent_of_their_mean_size": 8.0}, "r²SCAN against HSE06": {"on_each_member's_sign": {"agree": 3, "disagree": 0}, "on_each_pair's_order": {"agree": 3, "disagree": 0}, "mean_difference": -0.0933, "mean_absolute_difference_as_percent_of_the_mean_size": 10.9, "mean_absolute_difference_in_changes_between_members_as_percent_of_their_mean_size": 9.3}}}, {"quantity": "the reaction energy, in eV", "methods_and_checks": ["Plane-wave PAW DFT, with waves that fade out about a cutoff of 510 eV and end at 561, the one k-point (¼, ¼, ¼) and 0.01 eV of Gaussian smearing. A learned potential proposed each route, and r²SCAN and HSE06 each relaxed its ends and its elastic band, unless a member's note says otherwise. The other hybrids are single points on HSE06's path, and the other functionals on r²SCAN's. Each member has its own lowest route, so the partner atoms can differ, as well as what the series changes. A route has a start and an end. Each is this route's own local minimum, with the reactants or the products side by side, and their lowest form can lie well under it. Against 10 measured activation energies of H₂'s reaction with dangling bonds and of the H's loss, with zero-point terms, HSE06 was 0.35 eV off on average (16% of their size). That missed our marks, but beat predicting no change between like cases. The others' mean misses were: HISS 0.36 eV (17%), r²SCAN 0.39 eV (18%). At the Si and Ge of a channel, its barriers counted from H₂ in the gas were on average 0.33 eV too low (21%), and its energies to free an H atom 0.48 eV too high (18%). Some of the measured barriers count from H₂ dissolved in the oxide, which could move that first error by 0.1 eV (6%) either way. Those are all in Si, SiGe, SiC or SiO₂, and no other material's, passivant's or step's energy was checked."], "members": [{"member": "at a depth of 0.8 Å (O160, which was bonded to two Al and one Ga)", "note": "In r²SCAN another route's end, with the products placed otherwise, lies 0.17 eV under this one's, so the barrier from there is that much higher.", "HSE06": 1.4, "HISS": 1.61, "r²SCAN": 1.44}, {"member": "at a depth of 3.0 Å (O201, which was bonded to one Al and one Si)", "note": "In r²SCAN another route's end, with the products placed otherwise, lies 1.62 eV under this one's, so the barrier from there is that much higher.", "HSE06": 1.06, "HISS": 1.23, "r²SCAN": 1.17}, {"member": "at a depth of 5.0 Å (O248, which was bonded to two Al and one Si)", "note": "In r²SCAN another route's end, with the products placed otherwise, lies 0.64 eV under this one's, so the barrier from there is that much higher. The two paths differ in whether Al184–O251 changes, so some of the functionals' spread may come from that.", "HSE06": 1.95, "HISS": 2.06, "r²SCAN": 2.09}], "agreement": {"margin": 0.05, "all methods": {"on_each_member's_sign": {"agree": 3, "disagree": 0}, "on_each_pair's_order": {"agree": 3, "disagree": 0}}, "HISS against HSE06": {"on_each_member's_sign": {"agree": 3, "disagree": 0}, "on_each_pair's_order": {"agree": 3, "disagree": 0}, "mean_difference": 0.163, "mean_absolute_difference_as_percent_of_the_mean_size": 11.1, "mean_absolute_difference_in_changes_between_members_as_percent_of_their_mean_size": 11.2}, "r²SCAN against HSE06": {"on_each_member's_sign": {"agree": 3, "disagree": 0}, "on_each_pair's_order": {"agree": 3, "disagree": 0}, "mean_difference": 0.0967, "mean_absolute_difference_as_percent_of_the_mean_size": 6.6, "mean_absolute_difference_in_changes_between_members_as_percent_of_their_mean_size": 11.2}}}]}